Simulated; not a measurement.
{"formula": "BaNiAs", "space_group": "P6_3/mmc", "property": "relaxed structure and formation energy", "method": {"name": "r²SCAN", "program": "dft", "known_error": "On magnetic metals in our tests, it missed measured formation enthalpies by 0.08 eV per atom and volumes by 2% on average. Its competing phases and elements may have used any of our builds. Put on one zero, their energies agreed within 0.13 meV per atom in nine of ten, but about one magnetic run in fifty ended in another state."}, "notes": ["A learned potential took the relaxation's first steps, and DFT finished it. No distortion of lower symmetry was looked for, except any that an order of spins or orbitals brings, so the crystal may be unstable against one.", "The hull is built from a list of measured and predicted phases of these elements, in the same method. Most of those were relaxed by a learned potential and then loosely by DFT, which in a few left the potential's cell as it was.", "In our tests the cohesive energies of 22 transition metals missed by 0.4 eV per atom on average, and a compound carries its elements' errors in proportion.", "The states at the Fermi level are averaged over about 0.1 eV.", "A label such as Ba1 counts that element's sites, in the structure's order.", "The formation energy is relative to bcc Ba, ferromagnetic fcc Ni and black As (not its usual form)."], "caution": "Some of these results are doubtful; see the notes after them.", "structure": {"cell": {"a": 4.133, "c": 19.393}, "sites": [["Ba", "2a", 0, 0, 0], ["Ba", "2b", 0, 0, 0.25], ["Ni", "4f", "1/3", "2/3", 0.1244], ["As", "4f", "1/3", "2/3", 0.6253]], "relaxed_in": "r²SCAN", "before_relaxation": {"source": "a calculated one from the Alexandria database", "space_group": "P6_3/mmc", "cell": {"a": 4.172, "c": 19.512}, "sites": [["Ba", "2a", 0, 0, 0], ["Ba", "2b", 0, 0, 0.25], ["Ni", "4f", "1/3", "2/3", 0.1244], ["As", "4f", "1/3", "2/3", 0.6254]]}}, "values": {"formation_energy_eV_per_atom": -0.814, "energy_above_hull_meV_per_atom": 77, "cohesive_energy_eV_per_atom": 4.0, "band_gap_eV": 0.0, "states_at_fermi_level_per_eV_per_atom": 0.8, "unenhanced_sommerfeld_coefficient_mJ_per_K2_per_mol_of_atoms": 1.89, "density_g_per_cm3": 6.27, "volume_Å3_per_atom": 23.91, "magnetic_order": "ferromagnetic", "kind_of_order_is_decided_in_this_method": true, "net_moment_μB_per_formula_unit": 0.19, "dimensions_of_bonding": 3, "is_polar": false, "nearest_neighbours_Å": {"Ni–As": 2.39, "Ba–Ni": 3.39, "Ba–As": 3.4}, "neighbours": {"Ba1": "6 Ni at 3.39 Å, 6 As at 3.41 Å and 6 Ba at 4.13 Å", "Ba2": "6 As at 3.40 Å and 6 Ni at 3.41 Å [BaAs₆ trigonal prism]", "Ni": "3 As at 2.39 Å and 6 Ba (3 at 3.39 and 3 at 3.41 Å) [NiAs₃ trigonal plane]", "As": "3 Ni at 2.39 Å and 6 Ba (3 at 3.40 and 3 at 3.41 Å) [AsNi₃Ba₆ tricapped trigonal prism]"}, "lowest_mixture_of_other_formulas": [{"formula": "Ba5As4", "space_group": "Cmce", "share_of_atoms": 0.571, "formation_energy_eV_per_atom": -1.357, "structure_is_by_analogy": true}, {"formula": "BaNi9As5", "space_group": "P6_3/mmc", "share_of_atoms": 0.238, "formation_energy_eV_per_atom": -0.484, "structure_is_from": "the Materials Project"}, {"formula": "Ni", "share_of_atoms": 0.191}], "energy_above_that_mixture_meV_per_atom": 77}, "notes_on_the_results": {"notes": ["Through its 6 As, each Ba shares faces with 2 Ba, edges with 6 Ba and 6 Ni, and corners with 12 Ba (Ba–As–Ba 139°) and 6 Ni. Through its 3 As, Ni shares edges with 6 Ba, and corners with 6 Ba and 6 Ni (Ni–As–Ni 120°).", "Another structure of this formula, one built by analogy with a form of BaPtAs, in space group P2_13, lies 32 meV per atom below the crystal. That structure has a formation energy of −0.846 eV per atom and 23.2 Å³ per atom, and is listed with 12 atoms in its primitive cell. On its own mesh of k-points, that structure's gap is zero in r²SCAN.", "DFT often gives a metal weak moments that the real one lacks, so this one's may not be real."]}, "run_times": {"relaxation_and_ground_state": ["The learned potential PET-OMat, first guess at the structure, which DFT may not use (12 atoms): 7 s on 4 vCPUs (Intel Xeon).", "r²SCAN single point, 6 runs (12 atoms): from 13 s (200 k-points, light settings) to 54 s (200 k-points, spin-polarised, light settings) on 4 vCPUs (Intel Xeon), summing to 3.8 min.", "r²SCAN single point, 7 runs (spin-polarised): from 10 s (12 atoms, 200 k-points, light settings) to 56 s (24 atoms, 100 k-points, light settings) on 16 vCPUs (Intel Xeon), summing to 3.9 min.", "r²SCAN relaxation, 3 runs (12 atoms, spin-polarised, 4 steps): from 17 s (162 k-points) to 33 s (432 k-points) on 16 vCPUs (Intel Xeon), summing to 71 s.", "r²SCAN single point with band energies (12 atoms, 432 k-points, bands at 96 k-points, spin-polarised): 36 s on 16 vCPUs (Intel Xeon).", "Together these used 1.8 vCPU-hours."]}}